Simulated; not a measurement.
{"fragment": "CH3Cl", "formula": "CH3Cl", "face": "γ-TiAl(110)", "about": "Part of a network of reactions for the thermal atomic layer deposition of TiAl on itself. The slab was cut from the crystal at rev-vdW-DF2's lattice (a = 2.808, c = 4.064 Å), and is 8.4 Å thick, with its lowest 57% of atoms held and Al outermost. Its indices are those of the usual four-atom cell, whose a is √2 times that one. In rev-vdW-DF2 it had the lowest surface energy, by only 1 to 3%, of 8 endings of 5 low-index faces that aren't polar, each in its smallest cell, at chemical potentials midway between those of the film's equilibria with its two neighbouring solids. In rev-vdW-DF2's tests of this slab with Cl, CO and an adatom, a finer k-mesh than the energies' moved an energy of adsorption by up to 0.02 eV (1.3%), a wider cell (where the site was the same) by 0.02 eV (1.4%), and more held layers by 0.09 eV (6.0%), where the percentages are of those energies' mean size. The film is taken to be this form of the crystal, though it may grow in another, or be amorphous. The clean slab has no moment in rev-vdW-DF2, but r²SCAN+rVV10 has a magnetic state that is 5 meV an atom lower, which isn't used.", "method": "Plane-wave PAW DFT. rev-vdW-DF2 made the structures and vibrations, from starts that learned potentials proposed, and r²SCAN+rVV10, optB88-vdW and RPBE are single points on those structures. optB88-vdW is close kin to rev-vdW-DF2, so their agreement shows little, and RPBE has no dispersion, so it binds large fragments too weakly. A star marks what is adsorbed. Each fragment is alone in its cell on a clean face, where a film that grows is crowded and rough. Energies are electronic, with no zero-point energy unless they say so. The slab is Al48Ti36, with its lowest 48 atoms held, in a cell of 1.37 nm² by 25 Å, with a dipole correction. Its k-mesh is 2×2 shifted for structures and 3×3 for energies, which are extrapolated from a Gaussian smearing of 0.2 eV. Each energy had a search for lower electronic states. rev-vdW-DF2's also tested for a magnet, and the other methods have spin only where it found one. Free molecules and solids were relaxed in rev-vdW-DF2 too, in cells and meshes of their own, and each method has one cutoff for them and the slab. Atoms count as bonded within 1.22 times the sum of their covalent radii plus 0.1 Å, and hollows of different stacking aren't told apart. Wavenumbers are with the slab held still, so by the reduced mass the stretch of a bond to one of its atoms is too low, by up to about half where that atom is much the lighter.", "search": "The learned potential PET-MAD relaxed 40 starts, which were made by docking it at random sites. It then tried 16 changes to the lowest. Another learned potential relaxed 96 more starts. DFT relaxed 5 of the proposed structures.", "known_errors": ["Against 9 binding energies of H, O and small molecules on Ru, Rh and Ir, derived from measurements, the mean absolute error was 0.33 eV (29% of the mean size) in rev-vdW-DF2, 0.49 (43%) in r²SCAN+rVV10, 0.33 (29%) in optB88-vdW and 0.29 (25%) in RPBE. In rev-vdW-DF2, all of them were too strong. RPBE's error is mostly that of NH₃ and two alkanes, which it binds too weakly or not at all. In rev-vdW-DF2, 7 differences between them of over 0.2 eV (0.61 on average) were 25% off, and 100% had the right sign. So rev-vdW-DF2 missed our pass mark (0.2 eV and 25%, with differences under 50% off and 85% right in sign). Trends between faces are barely tested. No measured case had a halogen, a precursor or a large ligand, or was on Mo or a compound.", "A random 75 early fragments were searched again, about three times as hard and from another seed. In rev-vdW-DF2 that found a state over 0.1 eV lower (3% of a mean formation energy) in 6 of them, by at most 0.8 eV. The larger ones among them had had about 50 to 65 starts on PET-MAD, where later ones have 112."], "adsorption_energy_eV": {"reaction": "CH3Cl(g) → CH3Cl*", "rev-vdW-DF2": -0.33, "r²SCAN+rVV10": -0.35, "optB88-vdW": -0.37, "RPBE": 0.03, "range": "0.40 eV, 148% of their mean size (0.04 eV without RPBE)", "signs": "too near zero to tell"}, "formation_energy_eV": {"reaction": "CH4(g) + HCl(g) → CH3Cl* + H2(g)", "rev-vdW-DF2": 0.51, "r²SCAN+rVV10": 0.59, "optB88-vdW": 0.46, "RPBE": 0.97, "range": "0.51 eV, 81% of their mean size (0.13 eV without RPBE)", "signs": "agree"}, "desorption": {"about": "Whole, by detailed balance with an ideal gas, assuming that every collision sticks with no barrier, on 15 sites a nm². It may react sooner. The adsorbate's atoms vibrate harmonically on a rigid slab, with imaginary modes and those under 50 cm⁻¹ raised to that, which understates the entropy of what is loosely bound.", "°C": [200, 300, 400], "rev-vdW-DF2_zero_point_change_on_adsorbing_eV": 0.02, "free_energy_of_adsorption_at_10_Pa_eV": {"rev-vdW-DF2": [0.69, 0.89, 1.09], "r²SCAN+rVV10": [0.67, 0.87, 1.07], "optB88-vdW": [0.66, 0.86, 1.05]}, "log10_rate_constant_per_s": {"rev-vdW-DF2": [11.4, 11.9, 12.1], "r²SCAN+rVV10": [11.2, 11.7, 12.0], "optB88-vdW": [11.1, 11.6, 11.9], "range": [0.3, 0.3, 0.2]}, "unbound_at_this_structure_or_too_weakly_bound_for_a_rate_in": ["RPBE"]}, "in_rev-vdW-DF2": {"bonded": "Cl to 1 Al", "bonds_to_the_slab_Å": {"Cl5–Al(s)": [2.79]}, "own_bonds_Å": {"C1–H2": 1.09, "C1–H3": 1.09, "C1–H4": 1.09, "C1–Cl5": 1.81}, "bader_charge_e": -0.06, "bader_charges_e": {"C1": 0.11, "H2": 0.06, "H3": 0.06, "H4": 0.06, "Cl5": -0.34}, "work_function_eV": {"clean": 4.29, "with_it": 3.9}, "largest_move_of_a_slab_atom_Å": 0.05, "wavenumbers_cm-1": "31 41 47 69 79 113 668 994 1002 1323 1413 1417 2970 3070 3087", "structure_Å": "C1 0.00 0.00 3.22; H2 0.43 -0.90 2.76; H3 0.10 -0.01 4.31; H4 0.43 0.91 2.78; Cl5 -1.77 0.01 2.84; Al(s) -1.71 0.03 0.05"}, "run_times": ["a search for a fragment's poses with the learned potential PET-MAD (89 atoms): 185 s on 16 vCPUs (AMD EPYC).", "relaxations with a learned potential, and not DFT (89 atoms): 17 s on one shared H100.", "rev-vdW-DF2 relaxation of a slab, 6 runs (84 to 89 atoms): 24 to 311 s each on 16 vCPUs (AMD EPYC, Intel Xeon).", "rev-vdW-DF2 single point on a slab, with a search for lower electronic states, 3 runs (84 to 89 atoms): 22 to 260 s each on 16 vCPUs (AMD EPYC).", "r²SCAN+rVV10 single point on a slab, with a search for lower electronic states, 2 runs (84 to 89 atoms): 85 to 422 s each on 16 vCPUs (AMD EPYC, Intel Xeon).", "optB88-vdW single point on a slab, with a search for lower electronic states, 2 runs (84 to 89 atoms): 35 to 50 s each on 16 vCPUs (AMD EPYC).", "RPBE single point on a slab, with a search for lower electronic states, 2 runs (84 to 89 atoms): 26 to 34 s each on 16 vCPUs (AMD EPYC).", "rev-vdW-DF2 force constants of an adsorbate by finite differences in the DFT code (89 atoms): 579 s on 16 vCPUs (Intel Xeon)."]}